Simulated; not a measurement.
{"formula": "Hf3Cu4Si2", "space_group": "P-62m", "property": "dilute substitutional solute", "of": {"solute": "Pt"}, "method": {"name": "r²SCAN supercell, relaxed in a fixed cell and corrected for its strain", "program": "dft", "known_error": "In pure non-magnetic metals, plain r²SCAN missed 22 measured heats of solution by 0.13 eV on average and up to 0.5, 32 changes of volume by 0.6 Å³ and up to 3.8, with transition metals' the worst, and 18 bindings with a vacancy by 0.07 eV and up to 0.2, and all three heats at saturation were 0.3 to 0.7 eV too high; no compound was checked."}, "notes": ["One atom of Pt took the place of one of Cu or Si or Hf in a supercell of 54 atoms that repeats every 10.1 Å, and the atoms were relaxed in the fixed cell. Each of four unlike sites was calculated.", "An element's sites are numbered in the order in which the structure lists them.", "The values leave out spin–orbit coupling."], "values": {"replaces": "Cu", "site": ["Cu", "3g", 0.7533, 0, 0.5], "heat_of_solution_from_its_element_eV": -1.66, "chemical_potential_of_the_replaced_atom_for_that_heat_from_its_element_eV": -0.13, "heat_of_solution_at_saturation_eV": 0.05, "change_of_volume_Å3_per_solute_atom": 3.5}, "structure": {"cell": {"a": 6.264, "c": 3.958}, "sites": [["Hf", "3f", 0.4129, 0, 0], ["Cu", "1a", 0, 0, 0], ["Cu", "3g", 0.7533, 0, 0.5], ["Si", "2d", "1/3", "2/3", 0.5]], "relaxed_in": "r²SCAN", "starting_structure": "a calculated one from the Materials Project"}, "ground_state": {"method": "r²SCAN", "program": "dft", "energy_above_hull_meV_per_atom": 0, "magnetic_order": "none"}, "notes_on_the_results": {"notes": ["Its heat of solution on Cu2 is −1.66 eV, counted from fcc Pt (space group Fm-3m), so dissolving it gives off heat. That is for the growth of the host that favours the solute most, with a chemical potential, counted from the element at 0 K, of −0.13 eV for Cu, in equilibrium with solid Hf₃Si₂ from the Materials Project. The heat would be −1.28 eV on Cu1, −0.99 eV on Si and 0.56 eV on Hf, in the growth that favours each. So those differences needn't be site preferences. The Pt prefers the site of Cu2 to that of Si by 0.91 eV where the host is grown poorest in Cu, the site of Cu2 to that of Si by 0.64 eV where it is poorest in Si, and the site of Cu2 to that of Si by 1.09 eV where it is poorest in Hf. At saturation the heat on Cu2 is 0.05 eV, with chemical potentials, counted from the elements at 0 K, of −1.60 eV for Pt and −0.03 eV for Cu, in equilibrium with solid HfCuSi from the Materials Project and solid HfPtCu (structure by analogy). That heat depends on how stable solid HfPtCu really is, for which only a predicted structure was used. The higher the heat at saturation, the less dissolves.", "With the Pt on Cu2, relaxing moves the nearest atoms: 2 Si by 0.05 Å outwards; 4 Cu by 0.03 Å outwards on average. The Pt ends 0.05 Å off the site, and as nearest neighbours has 2 Si at 2.43 Å, 4 Cu at 2.60 to 2.73 Å and 2 Hf at 2.90 Å. By the cell's stress and the host's bulk modulus, each atom of Pt would swell the crystal by 3.5 Å³, or 23% of a mean atom's volume. The Pt has next to no moment.", "On Cu1 the Pt would change the volume by +6.6 Å³, and has 6 Cu at 2.59 Å and 3 Hf at 2.60 Å. On Si it would change the volume by +5.8 Å³, and has 3 Cu at 2.58 Å and 6 Hf at 2.73 Å. On Hf it would change the volume by −4.9 Å³, and has 7 Cu at 2.61 to 3.20 Å, 4 Si at 2.62 Å and 2 Hf at 3.08 Å.", "No site between the atoms was calculated. Each cell was relaxed again after the Pt had been pushed 0.3 Å off its place, so that no symmetry could hold it. That gained no more than 0.02 eV. A lower form may still have been missed. Zero-point motion and the entropy of vibrations are left out."]}, "run_times": {"this_property": ["Choice of a supercell: 2 s on 16 vCPUs (Intel Xeon).", "r²SCAN single point, 3 runs (9 atoms, 1,458 k-points): 35 to 39 s each on 4 vCPUs (Intel Xeon), summing to 1.9 min.", "r²SCAN single point, 8 runs (54 atoms): from 53 s (3×3×3 k-mesh, spin-polarised) to 5.2 min (243 k-points) on 16 vCPUs (AMD EPYC), summing to 21 min.", "r²SCAN relaxation in a fixed cell, 12 runs (54 atoms, 3×3×3 k-mesh): from 33 s (4 steps) to 2.6 min (6 steps) on 16 vCPUs (AMD EPYC), summing to 17 min.", "Together these used 10 vCPU-hours.", "Its runs, timed or not, include those on the perfect crystal, but not any shared ones behind its elements' energies and its competing phases."]}}